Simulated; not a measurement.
{"formula": "LaRhIrP2", "space_group": "P4/nmm", "property": "optical response and colour of a metal", "method": {"name": "r²SCAN", "program": "dft", "known_error": "In our tests on 21 metals, its reflectance near 633 nm missed the measured one by 4 percentage points in the median, but by 19 to 28 in copper, TiN and AuAl₂, and in an earlier test by 38 in VN."}, "notes": ["The spectrum is that of independent particles, without local fields or spin–orbit coupling. The free electrons' damping isn't calculated, but taken as 0.1 eV. The transitions between bands are smeared by 0.1 eV, and their lifetimes, which would smooth peaks and dips, are left out.", "A reflectance is a flat surface's at normal incidence, and the colour is that of its mirror reflection in daylight. They and ε are means over polarisations. The film is free-standing and has that mean ε, and the sunlight is AM1.5G. The sphere is far smaller than the wavelength, and a value for a range is a mean over photon energy. The dip is the lowest clear local minimum from 390 to 750 nm, and its place is only rough.", "r²SCAN misplaces the f levels of La, so the transitions from or to them are unreliable.", "The lowest plasmon is taken as the first energy at which ε₁ rises through zero with an ε₂ under 2, or under 5 if that zero is sharp. The strongest peak of energy loss can lie far higher. Over 8 eV ε₁ often grazes zero, so the plasmon can be many eV wide, and another zero could have counted. Its energy hasn't been tested against measurement."], "values": {"unscreened_plasma_energy_of_free_electrons_eV": 3.28, "least_unscreened_plasma_energy_over_polarisations_eV": 2.29, "polarisation_of_plasmon_and_onset": "across c", "lowest_plasmon_eV": 17.94, "interband_onset_eV": null, "reflectance_percent": {"450 nm": 39, "550 nm": 42, "633 nm": 47, "650 nm": 48}, "permittivity_at_633_nm": {"ε1": 2.3, "ε2": 15}, "dip_in_reflectance": {"wavelength_nm": 440, "reflectance_percent": 38}, "interband_ε2": {"0.5 eV": 46, "0.75 eV": 30, "1 eV": 25, "1.25 eV": 21, "1.5 eV": 17, "2 eV": 15, "3 eV": 12, "5 eV": 9.8}, "colour_CIELAB": {"L*": 71, "a*": 2, "b*": 4, "C*": 5}, "sunlight_absorbed_by_an_opaque_piece_percent": 50, "daylight_through_a_10_nm_film_percent": 33, "width_of_hyperbolic_range_eV": 0.0, "absorption_of_a_small_sphere_in_water_um2_per_um3": {"400 to 700 nm": 15, "700 to 1350 nm": 6.7}, "mean_interband_ε2_from_800_to_2500_nm": 26}, "structure": {"origin_choice": 2, "cell": {"a": 4.226, "c": 9.559}, "sites": [["La", "2c", 0.25, 0.25, 0.2569], ["Rh", "2a", 0.75, 0.25, 0], ["Ir", "2c", 0.25, 0.25, 0.6099], ["P", "2b", 0.75, 0.25, 0.5], ["P", "2c", 0.25, 0.25, 0.8627]], "relaxed_in": "r²SCAN", "starting_structure": "a calculated one from the Open Quantum Materials Database"}, "ground_state": {"method": "r²SCAN", "program": "dft", "energy_above_hull_meV_per_atom": 0, "magnetic_order": "none"}, "notes_on_the_results": {"notes": ["The free electrons' plasma energy is 3.28 eV (3.7 across c and 2.3 along c). The plasmon is given for light polarised across c, where the crystal conducts best. That polarisation's ε₁ first rises through zero at 1.15 eV, but with an ε₂ of 18 that is too damped to count as a plasmon. The lowest zero that is sharp, or has little loss, is the plasmon at 17.94 eV.", "For light polarised across c, the ε₂ of the transitions between bands is already over 1 at 0.3 eV, the lowest energy that is looked at, so no onset is given. A clear window, in which it stays under 1 just above the plasmon, is looked for only where the plasmon lies under 5 eV.", "At 633 nm, by axis, ε is 3.8 + 14i across c and −0.83 + 17i along c. Depending on the polarisation, it reflects 44% across c and 52% along c, a contrast of 7 points by the unrounded values.", "The absorption of a small sphere of it in water has no strong, clear peak between 0.5 and 5 eV, but rises to 39 μm² per μm³ by 5 eV. The sphere's plasmon needs ε₁ near −3.5 and a small ε₂.", "From 5.35 eV to 5.75 eV, ε₁ is negative for one polarisation and positive for another, and that is the widest of several such stretches. But to count as hyperbolic it has to be larger in size than ε₂ in both, and no such range is 0.05 eV wide. Within that stretch it comes nearest at 5.52 eV, where ε is 1.5 + 8.3i across c and −0.62 + 9.1i along c."]}, "run_times": {"this_property": ["r²SCAN single point with independent-particle optics (10 atoms, 384 k-points, 192-point k-mesh for the optics, 151 bands, k·p interpolation between the k-points): 85 s on 4 vCPUs (AMD EPYC)."]}}